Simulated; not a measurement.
{"fragment": "Co(EtCp)2", "formula": "CoC14H18", "covered_by": "CH3*, 6 in the cell, or 4.0 a nm²", "abbreviations": {"EtCp": "ethylcyclopentadienyl, C7H9"}, "face": "CoSi₂(111)", "about": "Part of a network of reactions for the thermal atomic layer deposition of CoSi2 on itself. The slab was cut from the crystal at rev-vdW-DF2's lattice (a = 5.349 Å), and is 10.7 Å thick, with its lowest 50% of atoms held and Si outermost. In rev-vdW-DF2 it had the lowest surface energy of 18 endings of 9 low-index faces that aren't polar, each in its smallest cell, at chemical potentials midway between those of the film's equilibria with its two neighbouring solids. In rev-vdW-DF2's tests of this slab with Cl, CO and an adatom, a finer k-mesh than the energies' moved an energy of adsorption by up to 0.02 eV (1.6%), a wider cell (where the site was the same) by 0.01 eV (1.2%), and more held layers by 0.09 eV (7.5%), where the percentages are of those energies' mean size.", "method": "Plane-wave PAW DFT in our DFT code. rev-vdW-DF2 made the structures and vibrations, from starts that learned potentials proposed, and r²SCAN+rVV10, optB88-vdW and RPBE are single points on those structures. optB88-vdW is close kin to rev-vdW-DF2, so their agreement shows little. RPBE has no dispersion, so it binds large fragments too weakly, to the slab and to each other. A star marks what is adsorbed. Energies are electronic, with no zero-point energy unless they say so. PET-MAD ran with D3 dispersion. The slab is Co48Si96, with its lowest 72 atoms held, in a cell of 1.49 nm² by 32.5 Å, with a dipole correction. Its k-mesh is 2×2 shifted for structures and 3×3 shifted for energies, which are extrapolated from a Gaussian smearing of 0.2 eV. Each energy had a search for lower electronic states. rev-vdW-DF2's also tested for a magnet, and the other methods have spin only where it found one. In a bond or a structure the slab's atoms are marked (s) and the layer's (l), and z is from the slab's highest atom under the layer alone. Atoms count as bonded within 1.22 times the sum of their covalent radii plus 0.1 Å, and hollows of different stacking aren't told apart. Wavenumbers are with the slab held still, so by the reduced mass the stretch of a bond to one of its atoms is too low, by up to about half where that atom is much the lighter. The layer is held still too, so the stretch of a heavy atom's bond to one of its light atoms can be several times too low. The layer's copies are spectators, and whatever the equation names is added to them. Every structure has that same count, which stay whole on the slab but are arranged anew, and its energy is taken against the layer alone, as its own search arranged it, which needn't be the lowest way. What is added can squeeze the spectators into the rest of a small cell, which can cost more than on a wide face at this coverage. Only a metal atom that is added, bare or in a complex, may bond to spectators, and not if one of its ligands is their like. Any other bond to one counts as another species, and so as another step. Whether such a layer would form, or last at a process's temperature, isn't tested here.", "the_layer_alone_in_rev-vdW-DF2": {"copies_by_their_bonds": {"C to 1 Si": 6}}, "known_errors": ["Against 9 binding energies of H, O and small molecules on Ru, Rh and Ir, derived from measurements, the mean absolute error was 0.33 eV (29% of the mean size) in rev-vdW-DF2, 0.49 (43%) in r²SCAN+rVV10, 0.33 (29%) in optB88-vdW and 0.29 (25%) in RPBE. In rev-vdW-DF2, all of them were too strong. RPBE's error is mostly that of NH₃ and two alkanes, which it binds too weakly or not at all. In rev-vdW-DF2, 7 differences between them of over 0.2 eV (0.61 on average) were 25% off, and 100% had the right sign. So rev-vdW-DF2 missed our pass mark (0.2 eV and 25%, with differences under 50% off and 85% right in sign). Trends between faces are barely tested. No measured case had a halogen, a precursor or a large ligand, or was on Mo or a compound.", "In all 26 whole reactions that were checked against tabulated enthalpies (of metal halides, carbonyls and RuO₄), all four methods put the way from the gaseous precursor to the film too far uphill, by a mean 1.6 to 1.9 eV a molecule (47% to 57% of the mean size). Their spread doesn't show this error, and how it's shared among the steps is unknown.", "That check is of clean faces. Among spectators only two values were checked, water's binding among O on Ru and CO's barrier to burning among O on Rh (with 0.44 of a layer, against the measured 0.5), and the mean absolute error was 0.18 eV (20% of the mean size) in rev-vdW-DF2, 0.33 (37%) in r²SCAN+rVV10, 0.18 (21%) in optB88-vdW and 0.27 (30%) in RPBE. These are too few for a pass.", "A lower arrangement may exist. A fragment that is no step's reactant has seldom had such a start.", "Of 161 random states and tops on covered faces, a search twice as long from another seed found one lower by over 0.1 eV for 29 (18%), by 1.12 eV at most, and only a higher one for 25. It found one for 1 of the 2 that had none.", "In 14 random cases with no spin in the narrower cells, VASP's r²SCAN+rVV10 gave the saddles' heights over their two ends within 0.008 eV of this program's on average (1.0% of their mean size), and 0.04 eV at worst."], "search": "The learned potential PET-MAD relaxed 56 starts, and then 48 changes to the lowest. The starts brought the free molecule down onto the layer or into a hole in it, or took its poses from the clean face, so a lower form may lie behind a barrier. Another learned potential relaxed the lowest again. DFT relaxed 5 of the proposed structures. The given state is from one that was taken from the path of a step.", "reaction": "Co(EtCp)2(g) → Co(EtCp)2*", "its_energy_eV": {"covered": {"rev-vdW-DF2": -1.26, "r²SCAN+rVV10": -1.04, "optB88-vdW": -1.52, "RPBE": 0.31, "range": "1.83 eV, 177% of their mean size (0.48 eV without RPBE)", "signs": "differ, but only by RPBE's"}, "clean": {"rev-vdW-DF2": -1.85, "r²SCAN+rVV10": -1.96, "optB88-vdW": -1.95, "RPBE": -0.57}}, "rise_from_the_clean_face_eV": {"rev-vdW-DF2": 0.59, "r²SCAN+rVV10": 0.92, "optB88-vdW": 0.42, "RPBE": 0.88, "range": "0.50 eV, 71% of their mean size (0.50 eV without RPBE)", "signs": "agree"}, "in_rev-vdW-DF2": {"bonded": "no bond to the slab", "bonded_on_the_clean_face": "no bond to the slab", "bonds_to_the_slab_Å": "none, and the nearest contact is 2.87 Å", "own_bonds_Å": {"C2–C6": 1.53, "Co1–C9": 2.06, "C6–C9": 1.5, "Co1–C10": 2.05, "C9–C10": 1.44, "Co1–C12": 2.06, "C10–C12": 1.43, "Co1–C14": 2.04, "C12–C14": 1.43, "Co1–C16": 2.05, "C9–C16": 1.44, "C14–C16": 1.43, "C18–C22": 1.53, "Co1–C25": 2.07, "C22–C25": 1.5, "Co1–C26": 2.06, "C25–C26": 1.44, "Co1–C28": 2.05, "C26–C28": 1.43, "Co1–C30": 2.04, "C28–C30": 1.43, "Co1–C32": 2.07, "C25–C32": 1.44, "C30–C32": 1.43}, "bader_charge_e": 0.42, "bader_charges_e": {"Co1": 0.69, "C2": 0.03, "C6": 0.07, "C9": -0.08, "C10": -0.11, "C12": -0.1, "C14": -0.11, "C16": -0.11, "C18": 0.02, "C22": 0.06, "C25": -0.07, "C26": -0.1, "C28": -0.09, "C30": -0.09, "C32": -0.11}, "work_function_eV": {"the_layer_alone": 4.39, "with_it": 3.08}, "wavenumbers_cm-1": "20 29 33 42 45 49 54 76 102 121 141 176 193 224 232 247 280 313 328 365 378 412 420 450 479 514 535 573 582 617 621 759 765 800 809 813 816 817 828 848 855 876 879 888 889 969 971 1012 1013 1034 1035 1041 1043 1044 1048 1058 1061 1190 1192 1218 1219 1245 1249 1296 1300 1337 1345 1357 1363 1365 1370 1382 1387 1405 1424 1439 1442 1448 1452 1458 1461 2872 2910 2932 2940 2946 2950 2990 3010 3010 3017 3124 3128 3132 3136 3142 3145 3150 3151", "to_the_nearest_spectators_Å": ["H33–H(l) 2.26", "H29–H(l) 2.54", "H31–H(l) 2.63"], "structure_Å": "Co1 0.00 0.00 4.66; C2 -3.82 0.04 4.63; H3 -4.04 0.94 5.22; H4 -3.33 0.37 3.70; H5 -4.78 -0.41 4.34; C6 -2.97 -0.96 5.41; H7 -3.52 -1.27 6.32; H8 -2.83 -1.88 4.82; C9 -1.63 -0.45 5.85; C10 -0.50 -1.27 6.19; H11 -0.47 -2.36 6.13; C12 0.58 -0.42 6.59; H13 1.58 -0.75 6.88; C14 0.14 0.93 6.47; H15 0.73 1.82 6.67; C16 -1.23 0.91 6.03; H17 -1.84 1.79 5.82; C18 1.03 3.61 3.60; H19 1.68 4.49 3.74; H20 0.43 3.79 2.70; H21 0.34 3.56 4.47; C22 1.87 2.35 3.46; H23 2.51 2.45 2.57; H24 2.55 2.22 4.32; C25 1.07 1.09 3.27; C26 1.57 -0.25 3.36; H27 2.59 -0.52 3.64; C28 0.52 -1.16 3.05; H29 0.58 -2.24 3.06; C30 -0.65 -0.38 2.77; H31 -1.64 -0.78 2.52; C32 -0.31 1.00 2.88; H33 -1.00 1.84 2.80; H(l) -3.09 2.45 2.20; H(l) 1.96 -4.24 2.34; H(l) -3.02 -3.00 2.26"}, "doubts": ["Some of these results are doubtful; see the notes after them."], "notes_on_the_results": {"doubts": ["Co(EtCp)2* has no bond to the surface, but a Bader charge of +0.42 e in rev-vdW-DF2. The energy of such a transfer of charge depends on the cell's area, and these functionals tend to overstate it.", "Co(EtCp)2* on the clean face has no bond to the surface, but a Bader charge of +0.62 e in rev-vdW-DF2. The energy of such a transfer of charge depends on the cell's area, and these functionals tend to overstate it."]}, "run_times": ["a search for a fragment's layers with the learned potential PET-MAD (224 atoms): 6,232 s on 16 vCPUs (AMD EPYC).", "anneals by molecular dynamics, and relaxations with a learned potential, and not DFT (168 atoms): 100 s on one shared H100.", "relaxations with a learned potential, and not DFT, 2 runs (168 to 201 atoms): 1 to 3 s each on one shared H100.", "rev-vdW-DF2 relaxation of a slab in our DFT code, 10 runs (168 to 201 atoms): 152 to 2,974 s each on 16 vCPUs (AMD EPYC, Intel Xeon).", "rev-vdW-DF2 single point on a slab in our DFT code, with a search for lower electronic states, 3 runs (168 atoms): 81 to 915 s each on 16 vCPUs (AMD EPYC, Intel Xeon).", "a search for a fragment's poses with the learned potential PET-MAD (177 atoms): 1,733 s on 16 vCPUs (AMD EPYC).", "a search for a fragment's poses among spectators with the learned potential PET-MAD (201 atoms): 1,494 s on 16 vCPUs (Intel Xeon).", "r²SCAN+rVV10 single point on a slab in our DFT code, with a search for lower electronic states (168 atoms): 334 s on 16 vCPUs (AMD EPYC).", "optB88-vdW single point on a slab in our DFT code, with a search for lower electronic states (168 atoms): 110 s on 16 vCPUs (AMD EPYC).", "RPBE single point on a slab in our DFT code, with a search for lower electronic states (168 atoms): 176 s on 16 vCPUs (Intel Xeon).", "rev-vdW-DF2 single point on a slab in our DFT code, with a search for lower electronic states (201 atoms): 443 s on 32 vCPUs (AMD EPYC).", "rev-vdW-DF2 force constants of an adsorbate by finite differences in our DFT code, 6 runs (201 atoms): 1,115 to 2,415 s each on 16 vCPUs (AMD EPYC, Intel Xeon).", "r²SCAN+rVV10 single point on a slab in our DFT code, with a search for lower electronic states (201 atoms): 485 s on 32 vCPUs (Intel Xeon).", "optB88-vdW single point on a slab in our DFT code, with a search for lower electronic states (201 atoms): 171 s on 32 vCPUs (Intel Xeon).", "RPBE single point on a slab in our DFT code, with a search for lower electronic states (201 atoms): 55 s on 32 vCPUs (AMD EPYC)."]}